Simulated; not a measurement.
{"material": "amorphous Zn₈₀Hf₂₀ oxide", "nominal_atomic_percent": {"Hf": 9.09, "O": 54.55, "Zn": 36.36}, "how_its_cells_were_made": "The learned potential PET-MAD-S 1.6 cooled 6 melts of about 99 atoms (starting temperature 3500 to 4100 K) at 78 to 91 K/ps, with its pressure corrected to DFT's, to 45% of their starting temperature, and then to 300 K in a few ps. VASP, in r²SCAN+rVV10 without spin, then relaxed each glass's atoms and volume at 0 K. Springs kept the hot anions from pairing. So fast a quench leaves more disorder than a real glass has, and the composition may really crystallise or unmix.", "cell": "Number 1 of 6. One cell's values scatter about the glass's.", "atoms_in_the_cell": {"Hf": 9, "O": 54, "Zn": 36}, "structure": {"method": "A learned potential's quench, last relaxed in r²SCAN+rVV10 by our DFT code.", "cubic_cell_side_angstrom": 10.68, "positions_angstrom": {"Hf": [[9.31, 8.0, 7.19], [8.81, 8.31, 10.46], [7.14, 3.03, 8.32], [10.42, 2.8, 3.17], [2.4, 4.32, 0.38], [1.59, 2.08, 8.62], [4.21, 4.48, 8.19], [7.27, 3.2, 1.93], [3.38, 7.23, 9.97]], "O": [[7.5, 1.05, 8.48], [8.56, 3.75, 3.52], [8.05, 6.6, 3.7], [0.65, 4.11, 4.46], [9.28, 2.23, 1.5], [5.91, 4.89, 1.95], [3.53, 2.27, 4.98], [6.9, 1.16, 1.78], [9.88, 9.18, 8.89], [8.71, 9.9, 6.59], [4.22, 5.32, 10.3], [1.84, 9.28, 1.27], [1.41, 1.02, 10.29], [4.88, 10.1, 6.62], [1.93, 6.27, 0.41], [0.12, 6.62, 8.27], [7.4, 9.7, 0.09], [7.08, 0.51, 4.89], [5.19, 2.71, 7.48], [0.15, 1.17, 7.59], [5.04, 8.06, 9.02], [3.38, 5.37, 3.3], [4.3, 7.89, 1.07], [6.35, 2.77, 10.37], [4.72, 5.04, 6.26], [9.82, 1.6, 4.65], [7.07, 7.08, 0.46], [3.51, 2.8, 1.45], [8.27, 7.15, 8.81], [4.62, 0.04, 10.4], [2.17, 3.67, 7.29], [9.97, 9.94, 0.61], [0.99, 3.66, 1.68], [8.24, 4.54, 0.74], [0.41, 8.77, 6.43], [5.95, 2.87, 3.69], [2.31, 8.74, 9.03], [4.28, 10.51, 3.13], [3.3, 3.09, 9.51], [2.23, 6.88, 5.6], [7.09, 7.95, 6.56], [9.39, 9.71, 3.18], [2.81, 0.69, 7.8], [2.37, 10.03, 5.09], [0.67, 7.34, 3.37], [6.21, 5.01, 8.61], [1.12, 1.15, 2.91], [9.2, 6.15, 6.29], [0.87, 3.84, 9.73], [5.0, 7.66, 4.15], [2.94, 6.1, 8.27], [9.71, 7.23, 1.22], [7.51, 3.59, 6.29], [8.94, 3.7, 8.83]], "Zn": [[9.17, 5.42, 8.14], [8.02, 6.09, 1.83], [0.4, 10.12, 2.25], [4.37, 3.74, 2.95], [6.4, 6.97, 8.11], [1.54, 5.74, 4.02], [3.96, 6.29, 5.13], [6.27, 5.29, 10.63], [4.25, 9.35, 4.86], [4.77, 6.54, 2.4], [8.59, 5.02, 4.97], [1.82, 1.76, 1.26], [1.39, 8.44, 4.74], [6.65, 0.71, 10.3], [5.63, 3.53, 5.51], [9.46, 7.8, 3.19], [8.04, 2.21, 5.1], [6.76, 7.4, 4.82], [8.61, 0.25, 1.56], [5.87, 8.57, 0.11], [2.07, 3.36, 5.43], [9.25, 0.29, 8.18], [1.3, 10.51, 6.71], [1.7, 7.57, 7.42], [2.77, 0.86, 3.89], [4.22, 1.28, 6.57], [9.08, 10.51, 4.84], [0.92, 9.79, 10.07], [5.89, 0.82, 3.42], [6.77, 10.04, 6.52], [4.51, 2.01, 10.61], [1.15, 5.08, 8.13], [0.97, 7.5, 1.45], [9.78, 3.6, 10.67], [3.72, 9.81, 1.39], [4.01, 9.89, 8.56]]}}, "density": {"method": "The volume that VASP's r²SCAN+rVV10 gave after the learned potential's quench.", "known_error": "It was 4% from the measured density (root mean square) in 45 oxide glasses and dense films.", "g_per_cm3": 6.58}, "thermal_conductivity": {"method": "Calculated by the harmonic theory of Allen and Feldman, in r²SCAN+rVV10 without spin, by our plane-wave PAW DFT code. That relaxed the cell's atoms again at its volume, to 0.003 eV/Å, and found its force constants by perturbation theory, at 500 eV and Γ. They were interpolated to 4×4×4 wavevectors, with the long-ranged forces of the Born charges. A mode's diffusivity sums its couplings to the others by the heat flux, and we gave that sum's delta function a Gaussian's standard deviation of 0.96 meV, which is four spacings of the lower half of the modes. The modes have Bose–Einstein statistics, and the structure is frozen at every temperature. Anharmonicity, the long free paths of sound waves, any electrons' heat and a film's interfaces are left out.", "known_error": "It usually reads low, and it failed its check on films. For about 55 bulk oxide glasses at room temperature, it gave a median 0.8 of the measured value, and 0.65 to 1.1 for eight in ten. About a quarter of those were measured as diffusivities, which we multiplied by our own heat capacities. For 19 oxide and nitride films the median was 0.8 too, but that range was 0.5 to 1.6, and it predicted the changes between one laboratory's films no better than assuming none. In–Zn and In–Ga–Zn oxides read 0.45 to 0.75, and no oxide of Hf or Zr could be checked. Other temperatures are nearly unchecked, and the cold values can be much lower still, as Si₃N₄'s was at 100 K.", "at_300_k_w_per_m_k": 0.765, "along_x_y_and_z_at_300_k_w_per_m_k": [0.749, 0.809, 0.736], "by_temperature_w_per_m_k": {"100 K": 0.435, "150 K": 0.567, "200 K": 0.658, "250 K": 0.721, "300 K": 0.765, "400 K": 0.817, "500 K": 0.844, "600 K": 0.861}}, "dielectric_response": {"method": "Perturbation theory in r²SCAN+rVV10 by our DFT code, on a shifted 2×2×2 mesh, with the ions' part from the harmonic modes at Γ. One soft mode can dominate that part in a cell.", "known_error": "These weren't themselves checked against measurements. In 356 oxide cells both constants were a median 2% above those of a method in VASP, whose static constant erred by about 25% against measured oxides. That one was 1.6 to 1.8 times too high for five of nine films with much La or Zr, and only 0.4 to 0.6 of the four highest measured constants, those of Nb₂O₅, SrTa₂O₆, LaLuO₃ and a bismuth borate.", "electronic_dielectric_constant": 4.14, "static_dielectric_constant": 14.3, "mean_born_charges_e": {"Hf": 4.78, "O": -2.19, "Zn": 2.1}}, "run_times": ["r²SCAN+rVV10 relaxation, perturbation theory with a field and Allen–Feldman sums in our DFT code (99 atoms): 740 s on 16 vCPUs (AMD EPYC)."]}